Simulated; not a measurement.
{"formula": "ZrCo2", "space_group": "Fd-3m", "property": "relaxed structure and ground state", "method": {"name": "PBEsol", "program": "dft", "in_general": "The crystal is relaxed with density functional theory in a plane-wave PAW code, using PBEsol, a GGA functional, with spin. DFT starts from a learned potential's guess (PET-MAD or PET-OMat) where that lies near the starting structure, and from the starting structure too where the guess goes far. A few collinear magnetic orders are tried wherever a moment survives, and the relaxation keeps the starting symmetry unless such an order lowers it. All this is at 0 K, for perfectly ordered crystals, without zero-point energy, spin–orbit coupling, a Hubbard U or long-range dispersion forces."}, "structure": {"origin_choice": 2, "cell": {"a": 6.803}, "sites": [["Zr", "8a", 0.125, 0.125, 0.125], ["Co", "16d", 0.5, 0.5, 0.5]], "relaxed_in": "PBEsol", "starting_structure": "a measured one from the Crystallography Open Database", "before_relaxation": {"space_group": "Fd-3m", "origin_choice": 2, "cell": {"a": 6.933}, "sites": [["Zr", "8a", 0.125, 0.125, 0.125], ["Co", "16d", 0.5, 0.5, 0.5]]}}, "values": {"volume_Å3_per_atom": 13.12, "density_g_per_cm3": 8.82, "formation_energy_eV_per_atom": -0.366, "band_gap_eV": 0.0, "magnetic_order": "none"}, "measured": ["Measured at an unlisted temperature: a = 6.933 Å (Journal of Alloys and Compounds 356, 69, 2003; COD 1532069). The relaxed volume is 5.5% smaller."], "notes_on_the_results": {"notes": ["Relaxed ZrCo₂: space group Fd-3m, 6 atoms in the primitive cell, 13.12 Å³ per atom, 8.82 g/cm³", "Neighbours: Zr has 12 Co at 2.82 Å and 4 Zr at 2.95 Å. Co has 6 Co at 2.41 Å and 6 Zr at 2.82 Å [icosahedron].", "Formation energy: −0.366 eV per atom, from hcp Zr (space group P6_3/mmc) and ferromagnetic hcp Co (space group P6_3/mmc).", "Magnetism: no moments. No lower state came from starting with parallel or opposed spins.", "Band gap (PBEsol): none, so it is a metal. The density of states at the Fermi level, averaged over about 0.1 eV, is 1.26 per eV per atom."]}, "run_times": {"this_calculation": ["PBEsol single point, 11 runs: from 4 s (6 atoms, 432 k-points, light settings) to 51 s (12 atoms, 256 k-points, spin-polarised, light settings) on 4 vCPUs, summing to 3.2 min.", "PBEsol relaxation (6 atoms, 8×8×8 k-mesh, 6 steps): 5 s on 4 vCPUs (AMD EPYC).", "PBEsol single point with band energies (6 atoms, 8×8×8 k-mesh, bands at 108 k-points): 13 s on 4 vCPUs (Intel Xeon).", "Together these used 14 vCPU-minutes."]}}